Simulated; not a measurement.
{"formula": "CoNiPd4", "space_group": "C2/m", "property": "altermagnetism and spin splitting", "method": {"name": "r²SCAN", "program": "dft", "known_error": "Its classing of a given order agreed with a second analysis for all 137 antiferromagnets in our tests, so it is as sure as the calculated order and structure."}, "notes": ["The remaining notes are on the crystal's structure and ground state.", "r²SCAN puts the magnetic metals Cr, Fe and Co too low in energy beside many of their compounds, so one that has been made can seem unstable, most of all where that element is among its competing phases.", "r²SCAN can give a metal moments that are too large, or that the real one lacks, and can choose the wrong order."], "caution": "The crystal's structure or ground state is in some doubt; see the notes after the results.", "values": {"is_altermagnet": false, "largest_spin_moment_within_a_sphere_μB": 2.23}, "structure": {"cell": {"a": 13.741, "b": 2.729, "c": 4.727, "beta": 109.98}, "sites": [["Co", "2a", 0, 0, 0], ["Ni", "2d", 0, 0.5, 0.5], ["Pd", "4i", 0.1591, 0, 0.8252], ["Pd", "4i", 0.3414, 0, 0.6736]], "relaxed_in": "r²SCAN", "starting_structure": "a calculated one from the Alexandria database"}, "ground_state": {"method": "r²SCAN", "program": "dft", "energy_above_hull_meV_per_atom": 32, "magnetic_order": "antiferromagnetic"}, "notes_on_the_results": {"notes": ["In the calculated order, spins are parallel out to 5.46 Å, and opposed in all of the Co–Ni pairs at 6.46 Å and in all of the Co–Co pairs at 7.01 Å. The real crystal's pattern can be another.", "It isn't an altermagnet, since a translation takes one spin's atoms to the other's, which makes the two spins' bands the same at every k-point. None of the orders that were searched is one.", "The remaining notes are on the crystal's structure and ground state.", "Another structure of this formula, one built by analogy with a form of NiPd₄Al, in space group Cmmm, lies 29 meV per atom below the crystal."]}}